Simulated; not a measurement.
{"material": "amorphous Si₄₆Al₃₁Mg₂₃ oxide", "family": "silicate glasses and oxynitrides", "design": {"base": "Si", "second": "Al", "second_percent": 31, "third": "Mg", "third_percent": 23, "fourth": null, "fourth_percent": 0, "nitrogen": 0}, "nominal_atomic_percent": {"Al": 11.85, "Mg": 8.8, "O": 61.76, "Si": 17.59}, "method": "One cell of this glass, which learned potentials quenched from the melt and DFT then relaxed. One cell's values scatter about the glass's. Springs kept the hot anions from pairing. So fast a quench leaves more disorder than a real glass has, and the composition may really crystallise or unmix. VASP then calculated the cells in r²SCAN+rVV10 at one k-point, without spin. A learned potential proposes how the ions follow a strain or a field, and directions in which it slides are pinned. That can leave one cell's modulus a fifth too high. The moduli are Voigt's averages, an upper bound. Neighbours are counted within 1.32 times the cation's usual distance to its three nearest anions, and their means are over the cations. The mean bond length averages each kind of bond's median. The formation energy is from the elements' crystals and molecules, with no correction. The electrons' responses are plain r²SCAN's. The spectrum is of independent electrons on a finer mesh, with the empty bands raised by HSE06's shift. Tauc's line is fitted where α is 30,000 to 200,000 per cm, and no gap is given where it ends well below the cells' lowest transitions. The index is at 633 nm, from ε∞ in a finite field, with that spectrum's dispersion.", "check_against_measurements": {"summary": "Against measurements on dense films and bulk glasses of oxides and oxynitrides, this method's mean error, and its root-mean-square error in a change, were: density 1% low and 5% (45 cases); Young's modulus 18% low and 21% (29 cases); index 1% high and 3% (34 cases); dielectric constant κ 3% low and 37% (76 cases); Tauc gap 13% low and 23% (31 cases, and 1 with no value). Over amorphous materials of all sorts, they were 1% high and 2% for 50 bond lengths, and 1% high and 13% for 53 coordination numbers. No formation energy or thermal conductivity was compared.", "properties": {"density": {"bar": "met", "least_change_taken_as_resolved": "12%"}, "Young's modulus": {"bar": "missed, with an error in a change of 21% (23% among films), against a bar of 11% and 64% for predicting no change", "least_change_taken_as_resolved": "26%"}, "refractive index": {"bar": "missed, with an error in a change of 4.1% among films, against a bar of 3.5% and 19% for predicting no change", "least_change_taken_as_resolved": "7%"}, "dielectric constant κ": {"bar": "missed, with an error in a change of 37% (45% among films), against a bar of 15% and 90% for predicting no change", "least_change_taken_as_resolved": "45%"}, "Tauc gap": {"bar": "missed, with an error in a change of 23%, against a bar of 9% and 39% for predicting no change", "least_change_taken_as_resolved": "26%"}, "mean bond length": {"bar": "missed, with an error in a change of 2.7% among films, against a bar of 2% and 22% for predicting no change", "least_change_taken_as_resolved": "4%"}, "mean coordination number": {"bar": "missed, with an error in a change of 13% (15% among films), against a bar of 10% and 69% for predicting no change", "least_change_taken_as_resolved": "17%"}}}, "atoms_in_the_cell": {"Al": 12, "Mg": 9, "O": 63, "Si": 18}, "density_g_per_cm3": 2.573, "youngs_modulus_gpa": 95.224, "mean_coordination": 4.231, "mean_bond_length_angstrom": 1.772, "formation_energy_ev_per_atom": -3.037, "static_dielectric_constant": 5.571, "refractive_index": 1.548, "tauc_gap_ev": 6.158, "bulk_modulus_gpa": 61.476, "shear_modulus_gpa": 38.34, "electronic_dielectric_constant": 2.367, "hse06_gap_between_levels_at_gamma_ev": 5.346, "failures": [], "structure_from_the_learned_potential": {"cubic_cell_side_angstrom": 11.008, "positions_angstrom": {"Al": [[7.774, 1.645, 10.986], [10.997, 3.787, 8.096], [3.333, 4.293, 1.284], [1.017, 7.599, 9.5], [8.531, 9.868, 7.093], [10.554, 5.465, 5.279], [6.248, 6.097, 8.133], [0.018, 8.136, 6.815], [5.77, 4.123, 2.979], [8.287, 6.098, 3.235], [8.109, 3.572, 8.356], [5.924, 10.0, 0.672]], "Mg": [[0.725, 5.533, 1.087], [8.54, 2.749, 3.193], [10.299, 0.223, 5.406], [3.27, 2.941, 7.867], [1.912, 5.715, 6.721], [5.429, 1.03, 4.282], [3.0, 9.947, 0.635], [5.663, 3.146, 9.619], [7.475, 6.964, 5.805]], "O": [[8.967, 6.087, 4.898], [7.531, 4.497, 2.991], [6.096, 2.29, 0.37], [8.154, 3.178, 6.679], [2.516, 1.655, 6.63], [1.942, 4.53, 2.385], [1.347, 8.758, 7.777], [1.871, 2.832, 4.363], [9.523, 4.757, 8.611], [4.757, 1.709, 8.48], [5.657, 10.035, 8.485], [0.217, 2.445, 2.374], [0.285, 4.484, 6.549], [3.212, 10.586, 8.259], [7.029, 7.327, 3.857], [0.53, 6.877, 5.775], [7.14, 1.864, 4.576], [2.075, 6.33, 8.775], [4.02, 4.257, 9.318], [7.946, 6.712, 7.757], [3.334, 6.479, 5.318], [10.49, 7.255, 8.382], [7.164, 8.984, 6.378], [9.333, 0.373, 10.145], [10.282, 2.237, 8.403], [3.494, 4.492, 6.7], [1.83, 9.16, 10.126], [5.252, 0.14, 6.358], [10.008, 9.401, 6.212], [1.586, 3.821, 8.843], [4.699, 0.204, 1.264], [4.576, 9.215, 10.717], [2.41, 5.257, 0.083], [5.327, 2.327, 2.807], [6.703, 4.577, 8.745], [10.511, 4.231, 0.53], [0.671, 0.125, 8.782], [4.496, 7.968, 3.473], [5.038, 4.438, 4.516], [2.394, 8.985, 4.666], [6.008, 9.9, 4.277], [7.332, 10.954, 0.178], [4.86, 4.884, 1.741], [0.174, 7.143, 0.056], [9.622, 1.946, 4.747], [7.655, 2.335, 9.428], [8.746, 6.631, 10.306], [6.443, 8.958, 1.905], [8.921, 2.209, 1.246], [1.111, 0.251, 4.688], [8.688, 9.514, 8.728], [0.265, 1.783, 10.846], [10.854, 4.602, 3.795], [5.758, 6.039, 6.428], [9.275, 6.786, 1.926], [9.326, 9.008, 0.303], [4.574, 8.612, 6.048], [2.09, 10.122, 2.282], [3.49, 2.577, 0.881], [8.513, 0.489, 6.488], [3.383, 0.549, 4.263], [5.297, 7.333, 8.869], [6.963, 8.841, 10.348]], "Si": [[4.674, 0.221, 7.953], [10.622, 1.118, 9.518], [9.573, 7.417, 0.472], [10.489, 2.711, 0.931], [2.596, 4.94, 9.524], [6.038, 8.485, 3.319], [8.394, 9.901, 10.282], [2.25, 10.364, 3.804], [9.149, 6.364, 8.78], [1.802, 10.002, 8.712], [5.581, 8.743, 9.512], [0.964, 3.584, 3.261], [3.651, 7.99, 4.854], [2.237, 1.477, 5.117], [4.491, 5.267, 5.724], [4.852, 1.844, 1.313], [5.784, 9.66, 5.897], [8.286, 1.924, 5.71]]}}, "structure_relaxed_by_dft": {"cubic_cell_side_angstrom": 10.989, "positions_angstrom": {"Al": [[7.773, 1.636, 10.976], [10.986, 3.783, 8.082], [3.336, 4.303, 1.286], [1.012, 7.588, 9.476], [8.509, 9.846, 7.092], [10.54, 5.451, 5.266], [6.234, 6.089, 8.111], [0.018, 8.118, 6.79], [5.765, 4.11, 2.975], [8.269, 6.082, 3.238], [8.105, 3.571, 8.341], [5.901, 9.978, 0.665]], "Mg": [[0.731, 5.537, 1.1], [8.528, 2.74, 3.196], [10.259, 0.197, 5.375], [3.278, 2.938, 7.866], [1.909, 5.707, 6.704], [5.415, 1.017, 4.274], [2.98, 9.935, 0.624], [5.673, 3.152, 9.613], [7.471, 6.961, 5.798]], "O": [[8.952, 6.07, 4.896], [7.522, 4.481, 2.991], [6.089, 2.275, 0.372], [8.136, 3.181, 6.665], [2.543, 1.639, 6.629], [1.953, 4.539, 2.395], [1.346, 8.751, 7.739], [1.897, 2.828, 4.364], [9.514, 4.751, 8.596], [4.768, 1.719, 8.477], [5.646, 10.022, 8.465], [0.259, 2.424, 2.367], [0.289, 4.472, 6.536], [3.206, 10.587, 8.257], [7.016, 7.308, 3.854], [0.534, 6.859, 5.754], [7.121, 1.856, 4.567], [2.079, 6.328, 8.753], [4.028, 4.259, 9.308], [7.932, 6.707, 7.741], [3.324, 6.463, 5.302], [10.481, 7.239, 8.363], [7.14, 8.965, 6.38], [9.302, 0.383, 10.134], [10.259, 2.24, 8.382], [3.489, 4.486, 6.699], [1.818, 9.146, 10.098], [5.239, 0.154, 6.341], [9.97, 9.368, 6.192], [1.587, 3.821, 8.838], [4.677, 0.2, 1.262], [4.552, 9.2, 10.691], [2.414, 5.267, 0.09], [5.308, 2.32, 2.806], [6.701, 4.575, 8.723], [10.515, 4.22, 0.533], [0.653, 0.121, 8.75], [4.478, 7.959, 3.465], [5.023, 4.421, 4.504], [2.358, 8.958, 4.645], [6.003, 9.878, 4.269], [7.316, 10.931, 0.194], [4.869, 4.88, 1.734], [0.173, 7.13, 0.052], [9.606, 1.934, 4.742], [7.655, 2.352, 9.43], [8.728, 6.624, 10.292], [6.427, 8.932, 1.891], [8.921, 2.202, 1.258], [1.1, 0.255, 4.685], [8.697, 9.489, 8.724], [0.269, 1.769, 10.822], [10.834, 4.577, 3.791], [5.749, 6.035, 6.408], [9.263, 6.769, 1.935], [9.308, 8.998, 0.326], [4.539, 8.616, 6.037], [2.051, 10.107, 2.261], [3.477, 2.586, 0.876], [8.481, 0.485, 6.488], [3.378, 0.531, 4.248], [5.273, 7.318, 8.836], [6.942, 8.829, 10.324]], "Si": [[4.667, 0.234, 7.935], [10.594, 1.115, 9.494], [9.557, 7.405, 0.48], [10.49, 2.696, 0.937], [2.602, 4.943, 9.512], [6.025, 8.466, 3.309], [8.377, 9.883, 10.275], [2.226, 10.343, 3.786], [9.136, 6.357, 8.764], [1.794, 9.989, 8.683], [5.559, 8.724, 9.49], [0.983, 3.574, 3.262], [3.626, 7.981, 4.843], [2.241, 1.465, 5.115], [4.482, 5.258, 5.712], [4.835, 1.84, 1.31], [5.767, 9.646, 5.891], [8.265, 1.917, 5.706]]}}, "run_times": ["melt and quench on the learned potential PET-MAD-S 1.6, 6 runs (99 to 102 atoms): 4,130 to 5,394 s each on 4 vCPUs (AMD EPYC).", "r²SCAN+rVV10 relaxation in VASP, 6 runs (99 to 102 atoms): 166 to 466 s each on 16 vCPUs (AMD EPYC, Intel Xeon).", "r²SCAN response to a field in VASP, 4 runs (102 atoms): 457 to 786 s each on 16 vCPUs (AMD EPYC, Intel Xeon).", "r²SCAN+rVV10 force constants in VASP, 4 runs (102 atoms): 390 to 829 s each on 16 vCPUs (AMD EPYC).", "r²SCAN+rVV10 elastic constants in VASP, 6 runs (99 to 102 atoms): 597 to 919 s each on 16 vCPUs (AMD EPYC, Intel Xeon).", "HSE06 levels in VASP, 4 runs (102 atoms): 93 to 124 s each on 16 vCPUs (Intel Xeon).", "r²SCAN optical spectrum in VASP, 4 runs (102 atoms): 310 to 708 s each on 16 vCPUs (AMD EPYC, Intel Xeon)."]}